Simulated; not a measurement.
{"reaction": "SbCl3(NCMe) → SbCl3 + MeCN", "what": "Loss of NCMe from (acetonitrile)trichloroantimony as a neutral molecule, in the gas", "ligands": {"NCMe": "acetonitrile"}, "about": "Each species is calculated as one uncharged molecule in vacuum, in its lowest form found, whatever its form in a real solid, liquid or vapour. Molecules are chosen to fill series, and some have never been made.", "series": ["Loss of NCMe from MCl3(NCMe) as a neutral molecule, in the gas", "Loss of L from SbCl3L as a neutral molecule, in the gas"], "method": {"program": "The DFT code, in Gaussian basis sets, with all electrons and scalar relativity (X2C).", "structures": "Shapes, conformers and spins were searched with the learned potential OrbMol-v2. The lowest few of each spin were then relaxed in PBE0-D3(BJ), which also gave the harmonic vibrations. That used x2c-TZVPPall on C and H, and the energies' basis on other atoms.", "energies": "Single points on those structures, each with a search for lower electronic states, in x2c-TZVPPall (quadruple zeta from K on) with added diffuse functions, and with no counterpoise correction. Open shells are unrestricted, and so is a singlet where that lowers it. Each species has the spin that is lowest in ωB97M-V, which is the main method. ωB97M(2) is a double hybrid.", "CCSD(T)": "On restricted Hartree–Fock orbitals, in x2c-TZVPPall, plus MP2's change on going to x2c-QZVPPall with added diffuse functions. Hf to Hg instead have cc-pwCVTZ-PP and cc-pwCVQZ-PP, with core potentials. The valence is correlated, with any shells just under it, and the rest is frozen. It isn't extrapolated to a complete basis.", "thermal_terms": "An ideal gas at 1 bar, of rigid rotors with PBE0-D3(BJ)'s unscaled harmonic vibrations. The entropy of modes under about 100 cm⁻¹ is damped by Grimme's formula. Only one conformer counts, so entropies and free energies of floppy molecules are rough. All the methods share these terms, and the spin–orbit shift.", "charges_and_bond_orders": "Intrinsic charges and spin populations come from the DFT code's own form of intrinsic atomic orbitals, and bond orders are Wiberg–Mayer indices in similar orbitals.", "spin_orbit_coupling": "Its shift is that of self-consistent two-component PBE0, in a triple-zeta basis with spin–orbit core potentials on heavy atoms. A light degenerate radical has its first-order lowering instead, and a free F, Cl or Br atom has its hydride's shift plus that lowering (an atom's from the DFT code's built-in PBE atom)."}, "check_against_measurements": "This reaction counts as unchecked, as the check had too few cases like it. On 25 measured binding enthalpies of neutral ligands (mostly CO on transition metals, and amines and ethers on group 13), ωB97M-V is off by a mean of 13 kJ/mol (12%), and misses the marks that were set beforehand.", "check_of_the_search": "Of 139 random reactions that were searched again, with 2.5 times the effort and other random starts, 0 of 263 species and 2 of 32 saddles came out over 4 kJ/mol lower. The largest fall in a barrier was 41 kJ/mol (13%). The reaction enthalpies moved by a mean of 0.1 kJ/mol (0.04%). That leaves out 1 whose repeat hadn't ended.", "products_less_reactants": {"enthalpy_at_298_K_kJ_per_mol": {"ωB97M-V": 30.0, "PBE0-D3(BJ)": 30.0, "r²SCAN-D4": 28.8, "ωB97M(2)": 27.9, "CCSD(T)": 28.2}, "agreement": "The 5 values agree on its sign. They span 2 kJ/mol, or 7% of ωB97M-V's.", "its_parts_kJ_per_mol": {"ωB97M-V electronic energy": 35.0, "spin–orbit shift": -0.1, "PBE0-D3(BJ) zero-point energy": -1.9, "heating to 298 K": -3.0}, "PBE0-D3(BJ)_entropy_at_298_K_J_per_mol_K": 123, "ωB97M-V_Gibbs_energy_at_1_bar_kJ_per_mol": {"298 K": -7, "500 K": -36, "700 K": -65}, "D3(BJ)_dispersion's_part_of_PBE0's_value_kJ_per_mol": 12.6}, "the_broken_bond_in_PBE0-D3(BJ)": {"ligand": "NCMe", "binds": "not bonded to the centre", "distances_Å": {"Sb–N": 2.984}, "bond_order": 0.06, "ligand's_intrinsic_charge_e": 0.04, "ligand's_Bader_charge_e": 0.01, "electronic_energy_to_part_the_unrelaxed_fragments_kJ_per_mol": 37, "their_relaxation_afterwards_kJ_per_mol": {"the rest": -1, "the ligand": 0}}, "ceilings_on_the_rate": {"method": "A rough ceiling, as no path was searched: the equilibrium constant, times the rate at which the two products would rejoin if every collision of hard spheres 5 Å across did so, and at most kT/h. A barrier to rejoining, a change of spin or the need to line up makes the real rate lower, perhaps by powers of ten. It's the forward rate alone, in the high-pressure limit, so a small molecule at a reactor's pressure can be far slower, and a surface far faster. The rates aren't checked against measurements, and an error of 10 kJ/mol changes one 8-fold at 300 °C. The methods share their entropies, whose error can be tenfold too, and isn't in the spread.", "200 °C": "In every method it's at the cap that kT/h sets, 10^13.0 per s, so the energies don't limit it.", "300 °C": "In every method it's at the cap that kT/h sets, 10^13.1 per s, so the energies don't limit it.", "400 °C": "In every method it's at the cap that kT/h sets, 10^13.1 per s, so the energies don't limit it."}, "species": [{"species": "SbCl3(NCMe)", "name": "(acetonitrile)trichloroantimony", "formula": "C2H3Cl3NSb", "spin": "singlet", "starts_relaxed": {"by the learned potential": 40, "by DFT, until clearly higher": 3}, "in_PBE0-D3(BJ)": {"bonds_to_the_centre": [{"ligand": "Cl", "count": 3, "distances_Å": {"Sb–Cl": 2.351}, "bond_order": 0.84, "relaxed_force_constant_N_per_m": 193, "ligand's_intrinsic_charge_e": -0.38}, {"ligand": "NCMe", "count": 1, "binds": "not bonded to the centre", "distances_Å": {"Sb–N": 2.984}, "bond_order": 0.06, "ligand's_intrinsic_charge_e": 0.04}], "angles_degrees": {"Cl–Sb–Cl": [96]}, "centre's_charge_e": {"intrinsic": 1.11, "Bader": 1.66}, "dipole_moment_D": 3.76, "highest_filled_level_eV": -8.25, "orbital_gap_eV": 6.43, "zero_point_energy_kJ_per_mol": 130.0, "entropy_at_298_K_J_per_mol_K": 458, "strongest_harmonic_infrared_bands_[cm⁻¹,km/mol]": [[108, 39], [346, 177], [372, 25], [1457, 24], [2376, 37]], "atoms_Å": "Sb 0.000 0.000 0.000; Cl 1.579 -0.432 -1.687; Cl -0.424 -2.260 0.501; Cl -1.841 0.267 -1.436; C 0.291 2.829 -3.302; C 0.429 2.861 -1.865; N 0.533 2.846 -0.720; H -0.745 3.022 -3.578; H 0.576 1.837 -3.659; H 0.937 3.577 -3.761"}}, {"species": "SbCl3", "name": "antimony trichloride", "formula": "Cl3Sb", "spin": "singlet", "starts_relaxed": {"by the learned potential": 16, "by DFT, until clearly higher": 3}, "in_PBE0-D3(BJ)": {"bonds_to_the_centre": [{"ligand": "Cl", "count": 3, "distances_Å": {"Sb–Cl": 2.334}, "bond_order": 0.87, "relaxed_force_constant_N_per_m": 217, "ligand's_intrinsic_charge_e": -0.36}], "angles_degrees": {"Cl–Sb–Cl": [97]}, "centre's_charge_e": {"intrinsic": 1.07, "Bader": 1.61}, "dipole_moment_D": 2.52, "highest_filled_level_eV": -8.58, "orbital_gap_eV": 6.59, "zero_point_energy_kJ_per_mol": 8.9, "entropy_at_298_K_J_per_mol_K": 338, "strongest_harmonic_infrared_bands_[cm⁻¹,km/mol]": [[120, 2], [149, 4], [361, 160], [384, 23]], "atoms_Å": "Sb 0.000 0.000 0.000; Cl -1.268 1.504 1.255; Cl 0.190 1.301 -1.928; Cl 2.081 0.519 0.920"}}, {"species": "MeCN", "name": "acetonitrile", "formula": "C2H3N", "smiles": "CC#N", "spin": "singlet"}], "notes_on_the_results": {"remarks": ["In the lowest form found, NCMe is only loosely held, over 1.3 times the sum of the covalent radii from the centre."]}, "run_times": ["search over shapes, conformers and spins, with the learned potential OrbMol-v2, 3 runs (4 to 10 atoms): 12 to 50 s each on 4 vCPUs (AMD EPYC, Intel Xeon).", "PBE0-D3(BJ) relaxations and vibrations, in the DFT code (10 atoms): 221 s on 8 vCPUs (AMD EPYC).", "single points in four functionals, with PBE0's charges and bond orders, in the DFT code (10 atoms): 70 s on 8 vCPUs (AMD EPYC).", "PBE0-D3(BJ) relaxations and vibrations, in the DFT code, 2 runs (4 to 6 atoms): 22 to 112 s each on 4 vCPUs (AMD EPYC).", "single points in four functionals, with PBE0's charges and bond orders, in the DFT code, 2 runs (4 to 6 atoms): 14 to 48 s each on 4 vCPUs (AMD EPYC).", "PBE0 single points without and with spin–orbit coupling, in the DFT code, 3 runs (4 to 10 atoms): 4 to 19 s each on 4 vCPUs (AMD EPYC).", "CCSD(T) in a triple-zeta basis, and MP2 in a quadruple-zeta one, in the DFT code (10 atoms): 132 s on 16 vCPUs (AMD EPYC).", "CCSD(T) in a triple-zeta basis, and MP2 in a quadruple-zeta one, in the DFT code (4 atoms): 18 s on 8 vCPUs (AMD EPYC).", "CCSD(T) in a triple-zeta basis, and MP2 in a quadruple-zeta one, in the DFT code (6 atoms): 6 s on 4 vCPUs (AMD EPYC).", "PBE0-D3(BJ) single points of the two unrelaxed fragments, in the DFT code (4 atoms): 12 s on 4 vCPUs (AMD EPYC)."]}